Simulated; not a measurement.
{"formula": "Rb4CdSi2O7", "space_group": "P-1", "property": "relaxed structure and formation energy", "method": {"name": "r²SCAN", "program": "dft", "known_error": "On oxides and halides in our tests, it missed measured formation enthalpies by 0.07 eV per atom and volumes by 1% on average. Its competing phases and elements may have used any of our builds. Put on one zero, their energies agreed within 0.13 meV per atom in nine of ten, but about one magnetic run in fifty ended in another state."}, "notes": ["A learned potential took the relaxation's first steps, and DFT finished it. No distortion of lower symmetry was looked for, except any that an order of spins or orbitals brings, so the crystal may be unstable against one.", "The hull is built from a list of measured and predicted phases of these elements, in the same method. Most of those were relaxed by a learned potential and then loosely by DFT, which in a few left the potential's cell as it was.", "A label such as Rb1 counts that element's sites, in the structure's order.", "The formation energy is relative to bcc Rb, hcp Cd, diamond Si and O₂ molecules.", "Our list of phases has no other structure of this formula, so none was compared.", "The gap in r²SCAN is typically 20 to 30% too narrow, by our tests."], "values": {"formation_energy_eV_per_atom": -2.271, "energy_above_hull_meV_per_atom": 55, "cohesive_energy_eV_per_atom": 4.65, "band_gap_eV": 2.9, "gap_is_direct": false, "least_direct_gap_eV": 3.02, "density_g_per_cm3": 3.86, "volume_Å3_per_atom": 19.11, "magnetic_order": "none", "dimensions_of_bonding": 3, "is_polar": false, "nearest_neighbours_Å": {"Si–O": 1.6, "Cd–O": 2.19, "Rb–O": 2.83}, "neighbours": {"Rb1": "7 O at 2.87 to 3.18 Å [1 more O at 3.68 Å]", "Rb2": "6 O at 2.83 to 3.18 Å", "Cd": "4 O (2 at 2.19 and 2 at 2.23 Å) [CdO₄ square, angles 73 to 107°]", "Si": "4 O (1 at 1.60 and 3 at 1.66 Å) [SiO₄ tetrahedron, angles 104 to 114°]", "O1": "2 Si at 1.66 Å (180° apart) and 4 Rb at 3.18 Å", "O2": "1 Si at 1.66 Å, 1 Cd at 2.19 Å (Si–O–Cd 92°) and 3 Rb (1 at 2.87, 1 at 3.00 and 1 at 3.06 Å)", "O3": "1 Si at 1.60 Å and 4 Rb (1 at 2.83, 2 at 2.89 and 1 at 3.03 Å)", "O4": "1 Si at 1.66 Å, 1 Cd at 2.23 Å (Si–O–Cd 90°) and 4 Rb (1 at 2.92, 2 at 2.94 and 1 at 2.99 Å)"}, "shortest_distances_of_other_pairs_Å": {"Cd–Si": 2.78, "Si–Si": 3.31, "Rb–Si": 3.42, "Rb–Rb": 3.61, "Rb–Cd": 3.67}, "lowest_mixture_of_other_formulas": [{"formula": "Rb2CdSiO4", "space_group": "C222_1", "share_of_atoms": 0.571, "formation_energy_eV_per_atom": -2.198, "structure_is_from": "the Materials Project"}, {"formula": "Rb2SiO3", "space_group": "P2_1/c", "share_of_atoms": 0.429, "formation_energy_eV_per_atom": -2.498, "structure_is_from": "the Materials Project"}], "energy_above_that_mixture_meV_per_atom": 55}, "structure": {"cell": {"a": 6.478, "b": 6.789, "c": 7.095, "alpha": 110.65, "beta": 102.29, "gamma": 104.03}, "sites": [["Rb", "2i", 0.1895, 0.4386, 0.7816], ["Rb", "2i", 0.401, 0.9514, 0.7048], ["Cd", "1a", 0, 0, 0], ["Si", "2i", 0.2909, 0.4321, 0.282], ["O", "1h", 0.5, 0.5, 0.5], ["O", "2i", 0.0567, 0.2842, 0.2981], ["O", "2i", 0.2821, 0.6564, 0.2587], ["O", "2i", 0.3362, 0.2515, 0.0809]], "relaxed_in": "r²SCAN", "before_relaxation": {"source": "a calculated one from the Open Quantum Materials Database", "space_group": "P-1", "cell": {"a": 6.383, "b": 7.066, "c": 7.203, "alpha": 112.59, "beta": 101.4, "gamma": 106.02}, "sites": [["Rb", "2i", 0.1836, 0.4253, 0.7765], ["Rb", "2i", 0.4127, 0.9479, 0.7137], ["Cd", "1a", 0, 0, 0], ["Si", "2i", 0.2913, 0.4389, 0.2819], ["O", "1h", 0.5, 0.5, 0.5], ["O", "2i", 0.0419, 0.2927, 0.2898], ["O", "2i", 0.2975, 0.6637, 0.2694], ["O", "2i", 0.3384, 0.2614, 0.0771]]}}, "notes_on_the_results": {"notes": ["Through its 4 O, Cd shares edges with 2 Si. Through its 4 O, Si shares an edge with 1 Cd, and a corner with 1 Si (Si–O–Si 180°). That count leaves out Rb.", "No moments survive from a start with parallel spins.", "The band gap is indirect, from a point near k = (−0.38, 0.28, 0.25) to Γ. The least direct gap lies at Γ. Here k is in the reciprocal axes of the conventional cell."]}, "run_times": {"relaxation_and_ground_state": ["The learned potential PET-MAD, first guess at the structure, which DFT may not use (14 atoms): 21 s on 4 vCPUs (Intel Xeon).", "r²SCAN single point, 2 runs (14 atoms): 7 s (48 k-points, spin-polarised) and 9 s (150 k-points) on 16 vCPUs (Intel Xeon).", "r²SCAN relaxation (14 atoms, 48 k-points, 7 steps): 17 s on 16 vCPUs (Intel Xeon).", "r²SCAN single point with band energies, 2 runs (14 atoms, 48 k-points): 6 s (bands at 38 k-points) and 7 s (bands at 155 k-points) on 16 vCPUs (Intel Xeon).", "Together these used 14 vCPU-minutes."]}}